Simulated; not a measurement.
{"formula": "ZnTiF6·6H2O", "space_group": "R-3", "property": "band gap under pressure", "method": {"name": "r²SCAN+rVV10, from cells of slightly less and more volume with the shape and atoms relaxed, at 0 K", "program": "dft", "known_error": "In our tests of r²SCAN on nine mostly stiff crystals without moments, the gap's dE/d ln V was on average 1.0 eV from the measured one and its dE/dP 7 meV per GPa, though a soft crystal's error per GPa can be many times that."}, "notes": ["Its molecules, chains or layers are only weakly bound to one another, so the modulus, and any slope per GPa, is rough.", "The remaining notes are on the crystal's structure and ground state.", "In a wide-gap oxide of Ti, V, Nb, Ta, Mo or W, the gap in r²SCAN+rVV10 is typically 0 to 15% below the measured edge of absorption, by our tests."], "caution": "Some of these results are doubtful; see the notes after them.", "structure": {"cell": {"a": 9.463, "c": 9.656}, "sites": [["Zn", "3a", 0, 0, 0], ["Ti", "3b", 0, 0, 0.5], ["O", "18f", -0.0034, 0.18, 0.1202], ["H", "18f", 0.0367, 0.8407, 0.7832], ["H", "18f", 0.0906, 0.289, 0.1113], ["F", "18f", 0.1011, 0.9147, 0.6116]], "relaxed_in": "r²SCAN+rVV10", "starting_structure": "a measured one from the Crystallography Open Database"}, "values": {"gap_slope_with_pressure_meV_per_GPa": -4.2, "gap_slope_with_log_volume_eV": 0.04, "least_direct_gap_slope_with_log_volume_eV": 0.06, "hydrostatic_bulk_modulus_GPa": 8.4}, "ground_state": {"method": "r²SCAN+rVV10", "program": "dft", "energy_above_hull_meV_per_atom": 0, "band_gap_eV": 3.65, "magnetic_order": "none"}, "notes_on_the_results": {"notes": ["With 2% less and more volume (steps of 0.02 in ln V), and the shape and atoms relaxed, the pressure changes by +0.17 and −0.17 GPa, which is a bulk modulus of 8.4 GPa. Each 1% of volume changes a by 0.33% and c by 0.34%.", "The r²SCAN+rVV10 gap changes by +2 meV when squeezed and by +3 meV when stretched, so dE/d ln V is 0.04 eV and dE/dP is −4.2 meV per GPa. The two sides differ, so that slope is rough.", "The least direct gap changes by +1 meV when squeezed and by +4 meV when stretched, so its dE/d ln V is 0.06 eV and its dE/dP is −6.9 meV per GPa. The two sides differ, so that slope is rough.", "A slope of under 1 eV in the volume is within the method's error, so even its sign is unsure.", "The remaining notes are on the crystal's structure and ground state.", "The crystal's relaxation moved far from the starting structure.", "Its volume ends 5% smaller than in the measured structure from which it began. The calculation leaves out thermal and zero-point expansion."]}, "run_times": {"this_property": ["r²SCAN+rVV10 relaxation in a fixed cell, 5 runs (26 atoms, 160 k-points): from 8 s (1 step) to 23 s (7 steps) on 16 vCPUs (AMD EPYC), summing to 75 s.", "r²SCAN+rVV10 single point with band energies, 3 runs (26 atoms, 54 k-points, bands at 41 k-points): 7 to 8 s each on 16 vCPUs (AMD EPYC), summing to 23 s.", "Together these used 26 vCPU-minutes."]}}